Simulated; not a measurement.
{"formula": "BiFeO3", "space_group": "R3c", "property": "the elastic constants, and the bulk, shear and Young's moduli", "method": {"name": "small strains, starting from the crystal as relaxed in BEEF-vdW", "program": "VASP 6.6.1", "run_in": "BEEF-vdW", "as_run": ["VASP strained the relaxed crystal, in BEEF-vdW."], "by_quantity": ["bulk modulus: BEEF-vdW, Hill's mean"], "in_general": "The cell is strained slightly along each independent direction, its atoms are relaxed, and the elastic constants are read from the stresses, in the ground state's own method and magnetic order. The moduli are Hill's means for a dense polycrystal at 0 K. They say how a perfect crystal gives at first, and nothing of when it yields or breaks. Our DFT code, VASP or ABINIT gives the forces and stresses, and our own scripts fit the constants to them. Outside our DFT code they also relax the atoms, and they correct VASP's stress for its cutoff."}, "notes": ["VASP strained the relaxed crystal, in BEEF-vdW."], "caution": "Some of these results are doubtful; see the notes after them.", "values": {"bulk_modulus_in_GPa": 88, "shear_modulus_in_GPa": 27, "Young's_modulus_in_GPa": 73}, "structure": {"cell": {"a": 5.655, "c": 14.127}, "sites": [["Bi", "6a", 0, 0, 0], ["Fe", "6a", 0, 0, 0.2231], ["O", "18b", 0.1017, 0.3491, 0.2842]], "relaxed_in": "BEEF-vdW", "starting_structure": "a measured one from the Crystallography Open Database"}, "notes_on_the_results": {"notes": ["Elastic constants in GPa (atoms relaxed under strains of about 1%, x along a and y in the plane of a and b): C₁₁ = 188, C₁₂ = 101, C₁₃ = 35.3, C₃₃ = 118, C₄₄ = 24.5, C₁₄ = 26.1.", "A polycrystal, by Hill's mean: bulk modulus 87.7 GPa, shear modulus 26.6 GPa, Young's modulus 72.6 GPa, Poisson's ratio 0.36. The crystal is so anisotropic that the mean is only a rough guide, since Reuss's and Voigt's bounds put the shear modulus between 13.4 and 39.9 GPa."]}, "run_times": {"this_calculation": ["The learned potential PET-OMat, finite-difference Hessian to precondition DFT's relaxation, 5 runs (10 atoms): 13 to 14 s each on 4 vCPUs (AMD EPYC), summing to 69 s.", "VASP, BEEF-vdW relaxation in a fixed cell for the elastic constants, 5 runs (10 atoms, 5×5×5 k-mesh, spin-polarised): from 3.4 min (2 steps) to 13 min (4 steps) on 16 vCPUs (AMD EPYC), summing to 42 min.", "Together these used 11 vCPU-hours."]}}